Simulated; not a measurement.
{"formula": "Rb3ZrF8", "space_group": "I-42m", "property": "magnetic ordering temperature, exchange couplings and magnons", "method": {"name": "r²SCAN linear response, with a classical Monte Carlo", "program": "The DFT code and UppASD 6.0.2"}, "notes": ["These values belong to the calculated collinear order, which may well not be the real one, and another order would have others.", "The spins are turned slightly, with all the electrons free to relax, and the energy is mapped on E = −Σ J e·e over pairs of unit vectors, so a positive J favours parallel spins.", "The Curie–Weiss temperature is much rougher than an ordering temperature, and can have the wrong sign where couplings compete.", "A coupling's neighbours are the number of such pairs that an atom of its first site has, on average.", "An element's sites are numbered as they come in the structure.", "The remaining notes are on the crystal's structure and ground state.", "r²SCAN can give a metal moments that are too large, or that the real one lacks, and can choose the wrong order."], "caution": "Some of these results are doubtful; see the notes after them.", "structure": {"cell": {"a": 6.816, "c": 9.235}, "sites": [["Rb", "2a", 0, 0, 0], ["Rb", "4d", 0, 0.5, 0.25], ["Zr", "2b", 0, 0, 0.5], ["F", "8i", 0.1183, 0.1183, 0.303], ["F", "8i", 0.2095, 0.2095, 0.551]], "relaxed_in": "r²SCAN", "starting_structure": "a calculated one from the Alexandria database"}, "values": {"curie_temperature_K": 14, "mean_field_temperature_K": 262, "curie_weiss_temperature_K": 262, "model_keeps_the_order": true, "magnon_bandwidth_meV": 1070, "spin_wave_stiffness_meV_Å2": 103, "exchange_stiffness_pJ_per_m": 0.19, "mean_spins_with_what_they_induce_μB": {"F1": 0.25}, "chief_couplings": [{"pair": "F1–F1", "distance_Å": 2.28, "neighbours": 1, "J_meV": 65.2}, {"pair": "F1–F1", "distance_Å": 3.98, "neighbours": 2, "J_meV": 0.35}, {"pair": "F1–F1", "distance_Å": 3.98, "neighbours": 4, "J_meV": 0.0}, {"pair": "F1–F1", "distance_Å": 5.27, "neighbours": 2, "J_meV": 0.7}]}, "ground_state": {"method": "r²SCAN", "program": "dft", "energy_above_hull_meV_per_atom": 50, "magnetic_order": "ferromagnetic", "kind_of_order_is_decided_in_this_method": false}, "notes_on_the_results": {"notes": ["No d or f shell in it has a moment of over 0.25 μB, so the model takes the atoms with the largest moments for its spins. Such moments needn't act as rigid spins, so its temperatures may be far off.", "An oxide or a halide without a gap is often a false metal, whose couplings can be far from the real crystal's.", "In this calculation it is a metal.", "All of one atom's couplings add up to: F1 +67.7 meV. The model fades them out between 12 and 24 Å, and each sum is of the faded ones, though the chief couplings are given whole.", "In the model this order is stable against every small turn, so no spiral, canting or other order lies lower.", "Moments this small change their size as they turn, which the model leaves out, so the temperatures may be wrong by a factor of two or more.", "The magnons are from linear spin-wave theory without anisotropy. Their stiffness is the geometric mean of three principal values that run from 91 to 130 meV Å². The higher magnons would be broadened by the electrons' spin flips. The model holds these small moments at a fixed size, so its magnons may be far off.", "The response is on a k-mesh of 432 points, with a smearing of 0.1 eV.", "A metal's distant couplings converge slowly. In our test on 142 metals of up to 16 atoms, by the force theorem, a k-mesh 1.5 times as fine, with the couplings faded out by 36 Å, changed the mean-field temperature by a median 1%. It changed those stiffnesses and magnon speeds that we would give as values by a median 3%, and one in ten by over 14%, and it reversed the order's stability against small turns in 9 of the metals.", "The remaining notes are on the crystal's structure and ground state.", "The magnetic order is undecided, since the lowest states are too close to rank with confidence.", "The ground state's Fermi level lies about 0.1 eV above a gap of about 0.5 eV, with 1 electron between them for every 12 atoms, and less than 0.1 eV below a gap of about 6.6 eV, with 1 hole between them for every 12 atoms. The crystal's carriers and moments are those of holes in its anions' p bands. A functional without exact exchange spreads such holes too far, and so can a hybrid on the same symmetric structure. A real crystal would probably trap them, on single anions or in bonds between two, and not be a magnetic metal."]}, "run_times": {"this_property": ["r²SCAN single point (12 atoms, 75 k-points, spin-polarised, light settings): 21 s on 4 vCPUs (Intel Xeon).", "r²SCAN single point with exchange couplings (12 atoms, 432 k-points, spin-polarised): 8.9 min on 8 vCPUs (Intel Xeon).", "UppASD, classical Heisenberg Monte Carlo temperature scan with the model's ground state and spin waves (4 spins and 2,178 couplings per cell, supercells of some thousands of spins): 2.7 min on 2 vCPUs (Intel Xeon).", "Together these used 78 vCPU-minutes."]}}